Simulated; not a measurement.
{"formula": "BaMg5Si2", "space_group": "Immm", "property": "optical response and colour of a metal", "method": {"name": "r²SCAN", "program": "dft", "known_error": "In our tests on 21 metals, its reflectance near 633 nm missed the measured one by 4 percentage points in the median, but by 19 to 28 in copper, TiN and AuAl₂, and in an earlier test by 38 in VN."}, "notes": ["The spectrum is that of independent particles, without local fields or spin–orbit coupling. The free electrons' damping isn't calculated, but taken as 0.1 eV. The transitions between bands are smeared by 0.1 eV, and their lifetimes, which would smooth peaks and dips, are left out.", "A reflectance is a flat surface's at normal incidence, and the colour is that of its mirror reflection in daylight. They and ε are means over polarisations. The film is free-standing and has that mean ε, and the sunlight is AM1.5G. The sphere is far smaller than the wavelength, and a value for a range is a mean over photon energy.", "The lowest plasmon is taken as the first energy at which ε₁ rises through zero with an ε₂ under 2, or under 5 if that zero is sharp. The strongest peak of energy loss can lie far higher. Over 8 eV ε₁ often grazes zero, so the plasmon can be many eV wide, and another zero could have counted. Its energy hasn't been tested against measurement."], "values": {"unscreened_plasma_energy_of_free_electrons_eV": 1.9, "least_unscreened_plasma_energy_over_polarisations_eV": 1.65, "polarisation_of_plasmon_and_onset": "along b", "lowest_plasmon_eV": 11.43, "interband_onset_eV": null, "reflectance_percent": {"450 nm": 58, "550 nm": 55, "633 nm": 52, "650 nm": 51}, "permittivity_at_633_nm": {"ε1": 12, "ε2": 24}, "interband_ε2": {"0.5 eV": 29, "0.75 eV": 23, "1 eV": 23, "1.25 eV": 21, "1.5 eV": 20, "2 eV": 25, "3 eV": 19, "5 eV": 3.6}, "colour_CIELAB": {"L*": 79, "a*": 0, "b*": -3, "C*": 3}, "sunlight_absorbed_by_an_opaque_piece_percent": 47, "daylight_through_a_10_nm_film_percent": 17, "width_of_hyperbolic_range_eV": 0.0, "absorption_of_a_small_sphere_in_water_um2_per_um3": {"400 to 700 nm": 11, "700 to 1350 nm": 4.0}, "mean_interband_ε2_from_800_to_2500_nm": 23}, "structure": {"cell": {"a": 4.369, "b": 8.048, "c": 10.861}, "sites": [["Ba", "2a", 0, 0, 0], ["Mg", "2d", 0.5, 0, 0.5], ["Mg", "8l", 0, 0.1839, 0.3476], ["Si", "4j", 0.5, 0, 0.2501]], "relaxed_in": "r²SCAN", "starting_structure": "a calculated one from the Alexandria database"}, "ground_state": {"method": "r²SCAN", "program": "dft", "energy_above_hull_meV_per_atom": 20, "magnetic_order": "none"}, "notes_on_the_results": {"notes": ["The free electrons' plasma energy is 1.90 eV (1.6 along a, 2.0 along b and 2.0 along c). The plasmon is given for light polarised along b, where the crystal conducts best. That polarisation's ε₁ first rises through zero at 0.26 eV, but with an ε₂ of 56 that is too damped to count as a plasmon. The lowest zero that is sharp, or has little loss, is the plasmon at 11.43 eV.", "Up to 8 eV, the mean ε₂ of the transitions between bands has a local peak of 26 at 2.1 eV. For light polarised along b, the ε₂ of the transitions between bands is already over 1 at 0.3 eV, the lowest energy that is looked at, so no onset is given. A clear window, in which it stays under 1 just above the plasmon, is looked for only where the plasmon lies under 5 eV.", "At 633 nm, depending on the polarisation, it reflects 55% along a, 53% along b and 46% along c, a contrast of 9 points.", "The absorption of a small sphere of it in water has no strong, clear peak between 0.5 and 5 eV, but rises to 123 μm² per μm³ by 5 eV. The sphere's plasmon needs ε₁ near −3.5 and a small ε₂.", "From 2.31 eV to 2.79 eV, ε₁ is negative for one polarisation and positive for another, and that is the widest of several such stretches. But to count as hyperbolic it has to be larger in size than ε₂ in both, and no such range is 0.05 eV wide. Within that stretch it comes nearest at 2.54 eV, where ε is 2.3 + 22i along a, −3.1 + 24i along b and 2.7 + 22i along c."]}, "run_times": {"this_property": ["r²SCAN single point with independent-particle optics (8 atoms, 320 k-points, 59 empty bands, k·p interpolation between the k-points): 15 min on 4 vCPUs (AMD EPYC)."]}}